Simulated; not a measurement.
{"formula": "Sr2InBi4", "space_group": "I4/mmm", "property": "plasma frequency and Fermi velocity", "method": {"name": "r²SCAN+rVV10", "program": "The DFT code and BoltzTraP2 26.3.1", "known_error": "In our tests on 28 metals, its plasma frequencies missed the measured ones by 13% in the median and were mostly too high, most of all in the magnets Fe and FeSn, at 1.7 and 2.6 times the measured."}, "notes": ["BoltzTraP2 interpolated the bands from 219 irreducible k-points. The sums over the Fermi surface are at 300 K, without spin–orbit coupling. The plasma frequency is Drude's, unscreened. All electrons are taken to have one mean free path λ, which isn't calculated. Correlations that make electrons heavier are left out."], "values": {"plasma_frequency_eV": 5.38, "rms_fermi_velocity_1e5_m_per_s": 10.5, "resistivity_times_mean_free_path_1e-16_ohm_m2": 19.2, "lowest_plasma_frequency_eV": 2.66, "highest_plasma_frequency_eV": 6.31, "resistivity_times_mean_free_path_along_best_axis_1e-16_ohm_m2": 14.5, "resistivity_times_mean_free_path_along_worst_axis_1e-16_ohm_m2": 55.9}, "structure": {"cell": {"a": 6.809, "c": 10.229}, "sites": [["Sr", "4c", 0, 0.5, 0], ["In", "2a", 0, 0, 0], ["Bi", "8f", 0.25, 0.25, 0.25]], "relaxed_in": "r²SCAN+rVV10", "starting_structure": "a calculated one from the Alexandria database"}, "ground_state": {"method": "r²SCAN+rVV10", "program": "dft", "energy_above_hull_meV_per_atom": 77, "magnetic_order": "none"}, "notes_on_the_results": {"notes": ["The plasma frequency is 6.31 eV in the ab plane and 2.66 along c, with a root mean square of 5.38. On their own k-mesh, these sums have 0.34 states per eV and atom at the Fermi level.", "The resistivity times λ is 14.5 × 10⁻¹⁶ Ω m² in the ab plane and 55.9 along c, with a harmonic mean of 19.2."]}, "run_times": {"this_property": ["r²SCAN+rVV10 single point with band energies (7 atoms, 200 k-points, bands at 40 k-points): 14 s on 4 vCPUs (AMD EPYC).", "r²SCAN+rVV10 single point with band energies, 4 runs (7 atoms, 200 k-points): from 8 s (bands at 102 k-points) to 24 s (bands at 320 k-points) on 16 vCPUs (AMD EPYC), summing to 72 s.", "BoltzTraP2, band interpolation and Boltzmann transport, 3 runs (7 atoms, 5 bands): from 7 s (40 irreducible k-points) to 9 s (102 irreducible k-points) on 4 vCPUs (AMD EPYC), summing to 24 s.", "Together these used 22 vCPU-minutes."]}}